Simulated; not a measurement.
{"formula": "AgTaP2O6(P2O7)", "space_group": "P2_12_12_1", "property": "Pockels effect", "method": {"name": "r²SCAN perturbation theory for χ⁽²⁾, the Raman tensors, the Born charges and the vibrations at Γ, in a clamped cell at 0 K and at low optical frequency", "program": "The DFT code, with our own scripts for combining those by Veithen, Gonze and Ghosez's formula", "known_error": "In our tests on ten bulk crystals with gaps over 1.5 eV in r²SCAN, a main entry was typically 16% from the measured one and 0.6 to 1.3 times it, but three or four times off against films of AlN and GaN, and other entries were rougher."}, "notes": ["r is in Voigt's notation, with x, y and z along a, b and c. Symmetry gives the entries that aren't listed, and all change sign in the inverted crystal.", "Each largest value is over all polarisations of the light and directions of the field. The field's sense, which isn't given, is the one that makes r positive, and its parts' signs follow that.", "A field E changes the refractive index n by −n³rE/2.", "The values leave out spin–orbit coupling.", "The remaining notes are on the crystal's structure and ground state.", "r²SCAN puts Cu's and Ag's filled d levels too high, so such a compound's gap is typically 0.8 to 1.5 eV too narrow, and can close.", "With spin–orbit coupling a gap in r²SCAN is usually too narrow, so it needn't be nearer the real one than the gap without."], "caution": "The crystal's structure or ground state is in some doubt; see the notes after the results.", "structure": {"cell": {"a": 7.098, "b": 8.304, "c": 17.458}, "sites": [["Ag", "4a", 0.2084, 0.2131, 0.4794], ["Ta", "4a", 0.2293, 0.777, 0.7144], ["P", "4a", 0.0651, 0.808, 0.4249], ["P", "4a", 0.0866, 0.3975, 0.9246], ["P", "4a", 0.0993, 0.4002, 0.6611], ["P", "4a", 0.0995, 0.8465, 0.1711], ["O", "4a", 0.0066, 0.2805, 0.9893], ["O", "4a", 0.0147, 0.8413, 0.6476], ["O", "4a", 0.0733, 0.5694, 0.9426], ["O", "4a", 0.0766, 0.3008, 0.2818], ["O", "4a", 0.0708, 0.8527, 0.0878], ["O", "4a", 0.0825, 0.8274, 0.8043], ["O", "4a", 0.1063, 0.2673, 0.1239], ["O", "4a", 0.1073, 0.4109, 0.5775], ["O", "4a", 0.1301, 0.5595, 0.7053], ["O", "4a", 0.1593, 0.9622, 0.4118], ["O", "4a", 0.1749, 0.0024, 0.2085], ["O", "4a", 0.1995, 0.6556, 0.4149], ["O", "4a", 0.2426, 0.7118, 0.1989]], "relaxed_in": "r²SCAN", "starting_structure": "a measured one from the Crystallography Open Database"}, "values": {"largest_r_pm_per_V": 1.21, "largest_n3r_pm_per_V": 6.3, "largest_n3r_over_the_permittivity_along_the_field_pm_per_V": 0.76, "of_the_largest_r": {"light_polarised": "at θ = 45° from z and φ = 0° from x", "field": "along b", "electrons_part_pm_per_V": 0.03, "ions_part_pm_per_V": 1.19, "clamped_permittivity_along_the_field": 8.28}, "of_the_largest_n3r_over_the_permittivity": {"light_polarised": "at θ = 46° from z and φ = 11° from x", "field": "at θ = 79° from z and φ = −93° from x", "refractive_index": 1.733, "r_pm_per_V": 1.21, "electrons_part_pm_per_V": 0.03, "ions_part_pm_per_V": 1.18, "clamped_permittivity_along_the_field": 8.26}, "r_pm_per_V": {"r52": 1.21, "r63": -1.03, "r41": 0.48}, "electrons_parts_pm_per_V": {"r52": 0.03, "r63": 0.03, "r41": 0.03}, "ions_parts_pm_per_V": {"r52": 1.19, "r63": -1.06, "r41": 0.45}, "refractive_indices_for_light_polarised": {"along a": 1.733, "along b": 1.751, "along c": 1.732}}, "ground_state": {"method": "r²SCAN", "program": "dft", "energy_above_hull_meV_per_atom": 0, "magnetic_order": "none"}, "notes_on_the_results": {"notes": ["The electrons' response keeps r²SCAN's own gap, which is about 2.4 eV on its k-mesh, though a mesh can miss the band edges. The cell is clamped, as above its acoustic resonances, so the part that a piezoelectric strain adds is left out.", "An assumed error of 0.06 eV/Å² in the force constants could change the largest r by about 0.16 pm/V.", "The product n³r is largest for about the same light and field as r.", "An assumed error of 0.06 eV/Å² in the force constants could change the r in the largest n³r over the permittivity by about 0.16 pm/V.", "The remaining notes are on the crystal's structure and ground state.", "The ground state's band edges weren't searched for again with spin–orbit coupling, so its gap with that may be too wide."]}, "run_times": {"this_property": ["r²SCAN DFPT Raman tensors and χ⁽²⁾ with their ground state (76 atoms, 24 k-points, further k-points of its own for the field's response): 19 min on 16 vCPUs (Intel Xeon).", "r²SCAN DFPT Γ-point phonons, permittivity and Born charges with their ground state (76 atoms, 18 k-points, further k-points of its own for the field's response): 22 s on one H100 GPU.", "Together these used 5.2 vCPU-hours and 22 s of an H100."]}}